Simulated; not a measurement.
{"formula": "C12H12N4NiO4", "space_group": "Fddd", "property": "magnetic ordering temperature, exchange couplings and magnons", "method": {"name": "r²SCAN+rVV10 fit to collinear orders' energies, with a classical Monte Carlo", "program": "The DFT code and UppASD 6.0.2", "known_error": "On insulators in our tests, it came within a quarter of the measured ordering temperature for 8 of 17, and was mostly too high."}, "notes": ["The couplings are from the energies of collinear orders, with the relaxed crystal held. 11 runs were made, in cells of up to 132 atoms. The k-meshes have 8 to 20 points.", "The Curie–Weiss temperature is much rougher than an ordering temperature, and can have the wrong sign where couplings compete.", "A coupling's neighbours are the number of such pairs that an atom of its first site has, on average.", "With the same couplings, quantum spins S would have mean-field and Curie–Weiss temperatures (S + 1)/S times as large as these classical ones.", "For Cr, Mn, Fe and Ni, r²SCAN's couplings are about 1.2 to 2.2 times too strong (judging by Alaei et al., arXiv:2504.15764). Classical spins order too low, which partly hides that in the temperature.", "The remaining notes are on the crystal's structure and ground state.", "Without a U, the gap in r²SCAN+rVV10 of a compound with moments on an open d shell can be several times too narrow.", "r²SCAN+rVV10 can choose the wrong magnetic order, or give one to a crystal that really has none."], "caution": "Some of these results are doubtful; see the notes after them.", "structure": {"origin_choice": 2, "cell": {"a": 5.409, "b": 16.546, "c": 29.26}, "sites": [["Ni", "8a", 0.125, 0.125, 0.125], ["C", "16f", 0.125, 0.5782, 0.125], ["C", "16g", 0.125, 0.125, 0.2918], ["C", "32h", 0.0279, 0.0601, 0.2663], ["C", "32h", 0.034, 0.0626, 0.2194], ["O", "32h", 0.0814, 0.2935, 0.8754], ["N", "16g", 0.125, 0.125, 0.0549], ["N", "16g", 0.125, 0.125, 0.3377], ["H", "32h", 0.0339, 0.262, 0.4495], ["H", "32h", 0.0825, 0.0739, 0.3551], ["H", "32h", 0.045, 0.2573, 0.5335]], "relaxed_in": "r²SCAN+rVV10", "starting_structure": "a measured one from the Crystallography Open Database"}, "values": {"neel_temperature_K": null, "mean_field_temperature_K": 58, "curie_weiss_temperature_K": -58, "model_keeps_the_order": true, "magnon_bandwidth_meV": 15, "fastest_magnon_speed_km_per_s": 12, "mean_spins_with_what_they_induce_μB": {"Ni": 2.0}, "chief_couplings": [{"pair": "Ni–Ni", "distance_Å": 5.41, "neighbours": 2, "spins": "opposed", "J_meV": -7.45}, {"pair": "Ni–Ni", "distance_Å": 8.51, "neighbours": 4, "spins": "75% opposed", "J_meV": -0.01}, {"pair": "Ni–Ni", "distance_Å": 8.7, "neighbours": 4, "spins": "half opposed", "J_meV": 0.0}]}, "ground_state": {"method": "r²SCAN+rVV10", "program": "dft", "energy_above_hull_meV_per_atom": 154, "magnetic_order": "antiferromagnetic"}, "notes_on_the_results": {"notes": ["They are fitted to E = −Σ J e·e over pairs of unit vectors, so a positive J favours parallel spins. There are 4 couplings, out to 9.3 Å, which take in those of longer bonds. Of the couplings, 1 is too small to tell from none, and taken as none. The fit misses the energies by 0.00 meV per spin, where those energies span 15 meV per spin.", "All of one atom's couplings add up to: Ni +14.9 meV. In such a sum each counts as positive where it favours this order. In the model, parallel spins lie 15 meV per spin above this order, with the structure held.", "This order isn't quite stable in the model, but cooling it in UppASD finds nothing that is lower by a thousandth of its energy.", "In a classical Monte Carlo (UppASD) it orders at 1.4 K, against 58 K in mean field. Its couplings of over a twentieth of the strongest join the spins only into chains. The Monte Carlo's figure then rests on what little holds the order together, and on the shape of the sample that was simulated, so it isn't given as a value. Whether and where the real crystal orders would also depend on quantum fluctuations and on the anisotropy, which is left out.", "The magnons are from linear spin-wave theory without anisotropy. The long waves' speed in the slowest direction couldn't be settled."]}, "run_times": {"this_property": ["r²SCAN+rVV10 single point, 11 runs (spin-polarised): from 19 s (66 atoms, 20 k-points) to 59 s (132 atoms, 8 k-points) on 16 vCPUs (AMD EPYC), summing to 6.9 min.", "UppASD, classical Heisenberg Monte Carlo temperature scan with the model's ground state and spin waves (4 spins and 20 couplings per cell, supercells of some thousands of spins): 28 s on 16 vCPUs (AMD EPYC).", "Together these used 2.0 vCPU-hours."]}}